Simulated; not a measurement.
{"material": "amorphous SiO₂/largely crystalline HfO₂ with an oxide layer of 50% Ba and 50% Ga", "family": "dipole layers between amorphous silica and largely crystalline hafnia", "design": {"dopant": "Ga", "codopant": "Ba", "share": 50}, "added_cations_1e14_per_cm2": {"Ba": 3.63, "Ga": 3.63}, "method": "Learned potentials made this structure. NEP89 quenched the two films, and PET-MAD relaxed them, and then, with every mass set to 25 u, melted the middle of the stack at 5000 K, held it at 3200 K for 4.5 ps, cooled it to 1400 K in 9 ps and then to 100 K, and relaxed it. r²SCAN at 500 eV (PAW, Γ point, dipole correction) then relaxed it for up to 12 steps, towards 0.12 eV/Å. Atoms tagged 0 stayed where the potentials put them, and those tagged 2 moved as one body. The undoped stacks' and crystalline oxides' values were calculated beforehand in the DFT code, with the same PAW files. A threshold shift is the vacuum step of a blank, which is the same stack with a layer of HfO₂, less this stack's.", "check_against_measurements": "This method missed its check: for six elements, differences between mean shifts were 0.32 V off, where 0.25 was allowed and predicting no change gives 0.44. That supports a large change's direction, and not its size. The other quantities are unchecked. No measured shift was compared for Ba. No measured shift was compared for Ga.", "limits": "There is no silicon channel, gate metal or fixed charge, and the layer was put at the interface by hand. The potentials have no explicit long-range electrostatics. PET-MAD's energies favour large dipoles more than r²SCAN's do, so it probably exaggerates differences between layers. The slab's free faces can set its gap. The melt's height is fixed by an assumed volume for each oxide, which the added thickness mostly repeats.", "note": "This is one small glass. Its step scatters from glass to glass by 0.6 to 1.2 V, depending on the layer, so only the mean of many is a prediction. A state's shares are as the DFT code divides it among the atoms, and another division would give other shares.", "zero_of_the_shifts": "The blank only adds HfO₂ to HfO₂, which should shift nothing, yet its vacuum step lies 0.26 ± 0.05 V from that of the stack with no layer, for an unknown cause. So the zero of these shifts is unsure by about that much, and those from the blank were mostly more negative than the measured ones.", "threshold_shift_of_all_cells_V": {"mean": -0.695, "standard_error": 0.082, "cells": 128, "mean_from_the_stack_with_no_layer": -0.43}, "r2SCAN": {"vacuum_step_hafnia_less_silica_eV": -2.412, "slab_gap_eV": 2.509, "highest_filled_state_shares": {"O": 0.91, "Si": 0.05, "Hf": 0.0, "Ga": 0.0, "Ba": 0.04}, "lowest_empty_state_shares": {"O": 0.4, "Si": 0.0, "Hf": 0.6, "Ga": 0.0, "Ba": 0.0}, "threshold_shift_V": 0.59, "largest_force_left_eV_per_angstrom": 0.088, "dopants": {"Ba": {"effective_coordination_number": 5.94, "oxygen_bond_angstrom": 2.757, "share_of_its_oxygens_on_Si": 0.76, "share_of_its_oxygens_on_Hf": 0.29}, "Ga": {"effective_coordination_number": 4.33, "oxygen_bond_angstrom": 1.868, "share_of_its_oxygens_on_Si": 0.41, "share_of_its_oxygens_on_Hf": 0.71}}, "Si_O_Si_bridges": 41, "oxygens_on_one_Si": 14, "O_O_bonds": 0}, "structure_from_the_learned_potentials": {"cell_angstrom": [10.5, 10.5, 29.0], "elements": "O O Si O O O O O O Si Si Si Si O O Si O Si O O O Si Si O O Si O O Si O O O O Si O Si Si O O Si O O O O O O O O Si O O O Si O O O O Si Si Si Si O Si Si O O O O O Si O O Hf O O Hf O Hf Hf O O O Hf Hf O O Hf O Hf O Hf O O O Hf O Hf O O O O O Hf O O O O O O O O O O O O O O O O Hf O O Hf Hf O O O Hf O O Hf Hf O O O Hf O O Hf Hf O Hf Hf Hf O O O O Ga O O O Ba Ga Ba Ba O Ga O Ga Ba O", "tags": "110010010100100011101110111010101001111001101001011001010110000100111010212121212121211122222212111112212222111211112111111211222211222212212122111111111111111111", "positions_angstrom": [[0.56, 3.367, 12.383], [4.285, 8.427, 9.799], [0.344, 5.976, 6.118], [9.718, 9.804, 5.306], [4.126, 3.265, 10.546], [4.152, 6.838, 7.805], [7.251, 0.693, 5.191], [9.833, 4.786, 10.604], [0.529, 8.757, 7.425], [6.688, 10.114, 11.288], [0.458, 9.596, 8.797], [3.5, 6.407, 6.378], [9.724, 5.695, 16.083], [6.832, 5.11, 6.668], [0.654, 3.058, 7.849], [5.507, 4.121, 6.536], [6.812, 10.316, 9.661], [9.376, 8.638, 11.127], [7.859, 5.608, 9.025], [6.113, 8.684, 7.81], [1.819, 2.271, 10.147], [5.304, 4.039, 9.634], [8.569, 5.852, 10.488], [4.323, 5.068, 5.921], [10.345, 8.534, 12.402], [3.07, 9.188, 10.547], [9.887, 4.137, 15.62], [5.189, 3.599, 8.044], [0.548, 2.068, 9.158], [5.562, 2.706, 5.664], [7.599, 5.84, 11.705], [8.28, 10.356, 7.394], [6.994, 1.099, 11.866], [6.818, 10.139, 8.077], [4.544, 0.043, 5.274], [2.384, 1.346, 11.388], [4.185, 3.404, 12.175], [5.419, 9.469, 11.939], [9.761, 9.606, 9.87], [5.759, 1.071, 5.828], [3.595, 9.379, 7.425], [6.843, 4.343, 15.72], [6.65, 3.281, 10.241], [9.48, 6.137, 7.047], [3.193, 2.15, 12.577], [8.721, 3.647, 7.398], [3.735, 7.748, 5.416], [1.74, 8.986, 9.612], [0.486, 8.895, 5.791], [9.793, 2.286, 10.153], [9.418, 7.225, 10.34], [1.92, 6.02, 6.595], [4.563, 8.34, 8.229], [8.411, 3.156, 12.248], [1.916, 9.595, 5.346], [4.965, 5.533, 10.015], [0.292, 7.362, 5.221], [7.0, 5.948, 15.653], [6.949, 2.688, 11.728], [8.717, 0.44, 5.922], [3.476, 9.358, 5.796], [0.119, 4.393, 5.639], [10.071, 3.192, 6.633], [9.8, 3.357, 11.422], [9.642, 1.796, 5.921], [0.574, 0.648, 8.421], [2.729, 8.354, 11.902], [3.344, 0.267, 10.661], [5.719, 3.204, 12.716], [8.234, 5.179, 7.535], [7.939, 9.11, 11.682], [5.866, 0.78, 7.424], [6.641, 5.9, 22.283], [8.023, 2.983, 17.855], [4.892, 7.013, 21.992], [8.477, 4.183, 19.531], [6.64, 4.527, 23.755], [4.814, 4.292, 19.512], [1.394, 3.236, 23.383], [2.921, 3.08, 19.363], [3.143, 4.527, 23.754], [6.628, 8.515, 20.1], [8.393, 8.486, 23.379], [3.25, 1.539, 18.001], [1.395, 9.741, 21.796], [8.724, 7.9, 18.854], [6.548, 1.728, 18.552], [8.369, 1.571, 15.327], [3.141, 5.9, 22.28], [3.142, 9.777, 23.755], [10.142, 0.653, 22.279], [10.142, 4.529, 23.756], [3.143, 2.086, 23.809], [6.643, 7.336, 23.808], [1.529, 9.718, 19.628], [1.394, 4.491, 21.799], [3.025, 6.849, 18.513], [10.163, 10.472, 20.055], [8.492, 6.333, 15.194], [4.378, 5.445, 17.936], [10.162, 3.144, 19.64], [8.391, 4.491, 21.8], [8.393, 3.236, 23.382], [1.0, 8.075, 18.47], [10.142, 2.088, 23.807], [3.142, 7.336, 23.805], [4.892, 1.764, 21.992], [10.142, 7.339, 23.807], [9.835, 9.466, 16.083], [3.118, 8.382, 19.885], [10.044, 5.681, 20.18], [8.391, 9.741, 21.795], [5.662, 6.559, 14.918], [7.862, 0.156, 17.927], [1.909, 10.394, 17.735], [3.118, 7.745, 16.566], [8.392, 7.015, 21.991], [6.761, 6.818, 17.04], [6.648, 3.162, 19.955], [8.093, 10.27, 15.999], [9.171, 5.507, 17.678], [6.644, 0.478, 20.17], [1.169, 8.7, 16.3], [6.642, 0.65, 22.282], [4.997, 2.85, 17.96], [3.204, 5.581, 20.201], [10.142, 9.779, 23.748], [1.394, 8.486, 23.379], [4.892, 9.738, 21.798], [1.394, 1.768, 21.992], [8.32, 9.675, 19.704], [1.314, 4.214, 19.759], [4.893, 4.489, 21.797], [6.643, 2.086, 23.808], [6.643, 9.777, 23.754], [4.893, 8.484, 23.381], [1.409, 5.558, 18.299], [8.392, 1.767, 21.991], [3.142, 0.65, 22.283], [5.153, 8.005, 16.297], [1.392, 7.016, 21.99], [4.855, 9.514, 19.712], [10.141, 5.901, 22.283], [4.893, 3.235, 23.381], [1.262, 0.516, 12.213], [2.699, 2.292, 16.335], [1.758, 9.428, 14.615], [4.941, 0.313, 18.118], [1.412, 9.266, 12.843], [6.316, 9.425, 15.669], [3.588, 4.747, 12.81], [6.689, 5.623, 19.866], [4.111, 4.211, 15.514], [6.898, 7.148, 18.876], [0.808, 1.949, 14.437], [5.487, 6.979, 12.089], [5.031, 7.987, 18.313], [10.231, 6.734, 18.653], [0.41, 6.778, 16.051], [8.309, 3.238, 16.034], [2.082, 5.452, 10.748], [3.139, 0.443, 20.094]]}, "structure_after_r2SCAN": {"cell_angstrom": [10.5, 10.5, 29.0], "elements": "O O Si O O O O O O Si Si Si Si O O Si O Si O O O Si Si O O Si O O Si O O O O Si O Si Si O O Si O O O O O O O O Si O O O Si O O O O Si Si Si Si O Si Si O O O O O Si O O Hf O O Hf O Hf Hf O O O Hf Hf O O Hf O Hf O Hf O O O Hf O Hf O O O O O Hf O O O O O O O O O O O O O O O O Hf O O Hf Hf O O O Hf O O Hf Hf O O O Hf O O Hf Hf O Hf Hf Hf O O O O Ga O O O Ba Ga Ba Ba O Ga O Ga Ba O", "tags": "110010010100100011101110111010101001111001101001011001010110000100111010212121212121211122222212111112212222111211112111111211222211222212212122111111111111111111", "positions_angstrom": [[0.638, 3.487, 12.294], [4.283, 8.429, 9.802], [0.344, 5.976, 6.118], [9.718, 9.804, 5.306], [4.211, 3.191, 10.534], [4.152, 6.838, 7.805], [7.251, 0.693, 5.191], [9.837, 4.781, 10.506], [0.529, 8.757, 7.425], [6.709, 10.148, 11.275], [0.458, 9.596, 8.797], [3.5, 6.407, 6.378], [9.753, 5.962, 15.938], [6.832, 5.11, 6.668], [0.654, 3.058, 7.849], [5.507, 4.121, 6.536], [6.8, 10.346, 9.654], [9.367, 8.638, 11.109], [7.849, 5.647, 9.013], [6.113, 8.684, 7.81], [1.868, 2.333, 10.085], [5.347, 4.015, 9.624], [8.59, 5.862, 10.462], [4.323, 5.068, 5.921], [10.312, 8.624, 12.411], [3.076, 9.216, 10.535], [9.957, 4.409, 15.48], [5.189, 3.599, 8.044], [0.567, 2.071, 9.143], [5.562, 2.706, 5.664], [7.635, 5.84, 11.693], [8.28, 10.356, 7.394], [7.16, 1.102, 11.849], [6.818, 10.139, 8.077], [4.544, 0.043, 5.274], [2.418, 1.394, 11.317], [4.255, 3.373, 12.15], [5.41, 9.588, 11.941], [9.748, 9.602, 9.855], [5.759, 1.071, 5.828], [3.595, 9.379, 7.425], [6.905, 4.58, 15.555], [6.715, 3.295, 10.239], [9.48, 6.137, 7.047], [3.215, 2.156, 12.546], [8.721, 3.647, 7.398], [3.735, 7.748, 5.416], [1.738, 8.995, 9.621], [0.486, 8.895, 5.791], [9.834, 2.27, 10.169], [9.479, 7.214, 10.355], [1.92, 6.02, 6.595], [4.563, 8.34, 8.229], [8.484, 3.201, 12.254], [1.916, 9.595, 5.346], [4.954, 5.496, 10.012], [0.292, 7.362, 5.221], [7.036, 6.185, 15.491], [7.035, 2.693, 11.719], [8.717, 0.44, 5.922], [3.476, 9.358, 5.796], [0.119, 4.393, 5.639], [10.071, 3.192, 6.633], [9.842, 3.397, 11.378], [9.642, 1.796, 5.921], [0.574, 0.648, 8.421], [2.736, 8.427, 11.916], [3.358, 0.297, 10.598], [5.779, 3.148, 12.71], [8.234, 5.179, 7.535], [7.889, 9.037, 11.615], [5.866, 0.78, 7.424], [6.661, 6.15, 22.125], [8.052, 3.249, 17.693], [4.913, 7.263, 21.834], [8.497, 4.453, 19.355], [6.66, 4.776, 23.597], [4.832, 4.55, 19.349], [1.414, 3.486, 23.225], [2.93, 3.34, 19.214], [3.163, 4.777, 23.596], [6.66, 8.776, 19.956], [8.413, 8.736, 23.221], [3.279, 1.792, 17.866], [1.415, 9.991, 21.638], [8.74, 8.156, 18.696], [6.578, 1.995, 18.398], [8.441, 1.818, 15.216], [3.161, 6.15, 22.122], [3.162, 10.026, 23.597], [10.162, 0.903, 22.121], [10.162, 4.779, 23.598], [3.163, 2.336, 23.652], [6.663, 7.586, 23.65], [1.551, 9.974, 19.484], [1.414, 4.74, 21.641], [3.042, 7.1, 18.362], [10.181, 10.725, 19.912], [8.525, 6.589, 15.038], [4.404, 5.702, 17.789], [10.176, 3.416, 19.484], [8.411, 4.741, 21.642], [8.413, 3.486, 23.225], [1.023, 8.323, 18.376], [10.163, 2.338, 23.649], [3.162, 7.585, 23.648], [4.913, 2.014, 21.834], [10.163, 7.589, 23.649], [9.847, 9.707, 16.01], [3.157, 8.647, 19.719], [10.07, 5.951, 20.022], [8.411, 9.99, 21.637], [5.696, 6.79, 14.761], [7.882, 0.423, 17.771], [1.921, 10.642, 17.592], [3.138, 8.005, 16.444], [8.412, 7.265, 21.833], [6.772, 7.03, 16.885], [6.679, 3.419, 19.801], [8.124, 10.517, 15.849], [9.18, 5.753, 17.532], [6.672, 0.74, 20.015], [1.203, 8.994, 16.202], [6.662, 0.9, 22.124], [5.015, 3.106, 17.818], [3.223, 5.838, 20.05], [10.162, 10.029, 23.591], [1.414, 8.736, 23.221], [4.912, 9.988, 21.64], [1.414, 2.017, 21.834], [8.342, 9.939, 19.535], [1.33, 4.476, 19.6], [4.913, 4.738, 21.639], [6.663, 2.336, 23.65], [6.663, 10.027, 23.596], [4.913, 8.734, 23.223], [1.433, 5.81, 18.144], [8.412, 2.017, 21.833], [3.162, 0.9, 22.125], [5.172, 8.23, 16.138], [1.412, 7.266, 21.832], [4.891, 9.767, 19.55], [10.162, 6.151, 22.125], [4.913, 3.485, 23.223], [1.235, 0.605, 12.092], [2.727, 2.525, 16.209], [1.751, 9.705, 14.514], [4.969, 0.57, 17.972], [1.39, 9.377, 12.759], [6.341, 9.658, 15.584], [3.675, 4.738, 12.758], [6.705, 5.893, 19.725], [4.196, 4.385, 15.358], [6.907, 7.413, 18.715], [0.854, 2.074, 14.343], [5.539, 7.051, 11.962], [5.085, 8.233, 18.164], [10.245, 6.992, 18.473], [0.414, 7.066, 15.97], [8.384, 3.5, 15.872], [2.118, 5.39, 10.664], [3.159, 0.702, 19.946]]}, "run_times": ["melt and quench of 2 cells with the learned potential PET-MAD, 64 runs (162 atoms): 2,363 to 5,085 s each on 4 vCPUs (AMD EPYC, Intel Xeon).", "r²SCAN relaxation, 128 runs (162 atoms): 105 to 721 s each on 16 vCPUs (AMD EPYC, Intel Xeon).", "HSE06 single point, 4 runs (162 atoms): 420 to 1,134 s each on 16 vCPUs (AMD EPYC, Intel Xeon)."]}